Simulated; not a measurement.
{"formula": "Pd2MnIn", "space_group": "Fm-3m", "property": "phonon-limited electrical resistivity", "method": {"name": "An attempt at harmonic phonons and their coupling to each spin's electrons by linear response in PBEsol, without spin–orbit coupling", "program": "dft", "known_error": "It leaves out magnons and disorder of the spins, and in our tests it gave 0.24 to 0.79 times the measured resistivities of seven magnets that are ordered at 300 K, and Fe's current a polarisation of 21%, against 77% measured in a film (arXiv:2412.20531)."}, "notes": ["It's in PBEsol since the DFT code's linear response in r²SCAN doesn't take magnets.", "The remaining notes are on the crystal's structure and ground state.", "r²SCAN can give a metal moments that are too large, or that the real one lacks, and can choose the wrong order."], "caution": "The crystal's structure or ground state is in some doubt; see the notes after the results.", "values": {"resistivity_300K_microohm_cm": null}, "structure": {"cell": {"a": 6.376}, "sites": [["Pd", "8c", 0.25, 0.25, 0.25], ["Mn", "4a", 0, 0, 0], ["In", "4b", 0.5, 0.5, 0.5]], "relaxed_in": "r²SCAN", "starting_structure": "a calculated one from the Materials Project"}, "measured": ["The measured Néel temperature is 142 K, on a chemically ordered alloy (Webster and Tebble, Philosophical Magazine, 1967)."], "ground_state": {"method": "r²SCAN", "program": "dft", "energy_above_hull_meV_per_atom": 0, "magnetic_order": "ferromagnetic", "kind_of_order_is_decided_in_this_method": false}, "notes_on_the_results": {"notes": ["No value is given. In PBEsol it has an imaginary harmonic phonon, of 3.0i meV at q = (0.4, 0.4, 0) in the reciprocal axes of the cell that is given. In this magnetic order the crystal may distort, or be held by its atoms' own motion, or the functional may be wrong. A mode this small can also come from too few k-points. In that phonon, Pd has 57% of the atoms' mean square displacement, In 24% and Mn 19%. Of the mean square motion between Pd and its nearest neighbours (In and Mn), 1% is along the bonds and the rest across them. The run stops at the first phonon past about 2.5i meV, so any that it hadn't reached may be more strongly imaginary. There were 3 runs, in which the phonons' mesh, the k-points and the Fermi surface's mesh stood for supercells of the following widths. At 13, 40 and 98 Å, some phonons came out imaginary between the calculated wavevectors. At 18, 36 and 116 Å, a calculated phonon was imaginary, at 1.1i meV. At 22, 45 and 116 Å, a calculated phonon was imaginary, at 3.0i meV. For the linear response, the crystal was first relaxed again in PBEsol, where its volume is 3.3% smaller. The moments within its atoms' spheres are 7% below the ground state's, and its net moment is 4.17 μB per formula unit, against the ground state's 4.44.", "The remaining notes are on the crystal's structure and ground state.", "The magnetic order is undecided, since the lowest states are too close to rank with confidence."]}, "run_times": {"this_property": ["PBEsol single point (4 atoms, 5×5×5 k-mesh, spin-polarised): 6 s on 4 vCPUs (AMD EPYC).", "PBEsol relaxation, 2 runs (4 atoms, spin-polarised): 8 s (8×8×8 k-mesh, 5 steps) and 16 s (15×15×15 k-mesh, 4 steps) on 4 vCPUs (AMD EPYC).", "PBEsol DFPT electron–phonon coupling with its ground state and Boltzmann resistivity, stopped early after an imaginary phonon (4 atoms, 9×9×9 k-mesh, 3×3×3 q-mesh, spin-polarised): 5.8 min on 16 vCPUs (AMD EPYC).", "PBEsol DFPT electron–phonon coupling with its ground state and Boltzmann resistivity, stopped early after an imaginary phonon, 2 runs (4 atoms, spin-polarised): 7.0 min (8×8×8 k-mesh, 4×4×4 q-mesh) and 7.5 min (10×10×10 k-mesh, 5×5×5 q-mesh) on 60 vCPUs (AMD EPYC).", "Together these used 16 vCPU-hours."]}}